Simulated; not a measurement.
{"formula": "Na2CoPdO4", "space_group": "P2/m", "property": "electric field gradients and quadrupole couplings", "method": {"name": "r²SCAN+U (U = 2.3 eV on Co)", "program": "dft", "known_error": "In our tests on 74 crystals, none a known magnet or with a U, 83 quadrupole couplings lay typically 10% from the measured ones, but small ones can be far off, and in four salts with nearly degenerate d orbitals Fe's Mössbauer splittings were mostly 1.6 to 3 times too large."}, "notes": ["The gradients are for atoms at rest. Vzz is the tensor's principal value of largest size. A coupling is the size of eQVzz/h, for the isotope's tabulated quadrupole moment Q (Stone, IAEA, INDC(NDS)-0833, 2021). A site's number counts its element's sites in the structure's order.", "The gradients are those of the magnetic state, whose order, uneven filling of the orbitals or slight distortion can give a site a gradient or an asymmetry that the structure's symmetry forbids. Where it makes a site's atoms differ, the largest is given. An NQR line leaves out the hyperfine field of that order, which would split it.", "The remaining notes are on the crystal's structure and ground state.", "r²SCAN+U can choose the wrong magnetic order, or give one to a crystal that really has none."], "caution": "Some of these results are doubtful; see the notes after them.", "structure": {"cell": {"a": 5.462, "b": 2.959, "c": 5.556, "beta": 111.28}, "sites": [["Na", "1a", 0, 0, 0], ["Na", "1e", 0.5, 0.5, 0], ["Co", "1f", 0, 0.5, 0.5], ["Pd", "1g", 0.5, 0, 0.5], ["O", "2m", 0.2038, 0, 0.7082], ["O", "2n", 0.2461, 0.5, 0.3136]], "relaxed_in": "r²SCAN+U (U = 2.3 eV on Co)", "starting_structure": "a calculated one from the Alexandria database"}, "values": {"sites": {"Na1": {"Vzz_1e21_V_per_m2": -1.56, "asymmetry": 0.15, "Vzz_axis": "along c", "isotope": "23Na", "quadrupole_coupling_size_MHz": 3.93, "highest_NQR_line_MHz": 1.97}, "Na2": {"Vzz_1e21_V_per_m2": 1.42, "asymmetry": 0.95, "Vzz_axis": "towards a neighbouring O", "isotope": "23Na", "quadrupole_coupling_size_MHz": 3.57, "highest_NQR_line_MHz": 2.04}, "Co": {"Vzz_1e21_V_per_m2": 3.41, "asymmetry": 0.28, "isotope": "59Co", "quadrupole_coupling_size_MHz": 34.7, "highest_NQR_line_MHz": 7.37}, "Pd": {"Vzz_1e21_V_per_m2": null}, "O1": {"Vzz_1e21_V_per_m2": -3.21, "asymmetry": 0.64, "isotope": "17O", "quadrupole_coupling_size_MHz": 1.98, "highest_NQR_line_MHz": 0.557}, "O2": {"Vzz_1e21_V_per_m2": -5.51, "asymmetry": 0.04, "isotope": "17O", "quadrupole_coupling_size_MHz": 3.41, "highest_NQR_line_MHz": 1.02}}}, "ground_state": {"method": "r²SCAN+U", "program": "dft", "energy_above_hull_meV_per_atom": 87, "magnetic_order": "ferromagnetic"}, "notes_on_the_results": {"notes": ["In 10²¹ V/m², Vzz comes out as −9.24 (asymmetry 0.29) at Pd. That isn't given as a value, since it's what is left of large parts that cancel, on which our codes have disagreed.", "Where the asymmetry is near 1, Vzz's sign and axis say little.", "The remaining notes are on the crystal's structure and ground state.", "The gap depends on the magnetic order: on the k-points of the final runs in r²SCAN+U, an order with opposed spins at +1.7 meV per Pd has a gap about 0.4 eV wider than the given order's.", "The crystal has moments on Pd, which has no U, and in our tests on such compounds the gap in r²SCAN+U was typically a third of HSE06's."]}, "run_times": {"this_property": ["r²SCAN+U single point with electric field gradients (8 atoms, 480 k-points, spin-polarised): 23 s on 16 vCPUs (Intel Xeon)."]}}